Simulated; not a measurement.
{"formula": "Na3NpBr6", "space_group": "P2_1/c", "property": "relaxed structure and formation energy", "method": {"name": "r²SCAN+U (U = 1 eV on Np)", "program": "dft", "known_error": "On 18 oxides and halides of Np and Pu in our tests, each left out of the fit of its elements' energies, it missed measured formation enthalpies by 0.04 eV per atom on average, but, partly against estimated enthalpies, it put some halides 0.05 to 0.27 too low."}, "notes": ["A learned potential took the relaxation's first steps, and DFT finished it. No distortion of lower symmetry was looked for, except any that an order of spins or orbitals brings, so the crystal may be unstable against one.", "The values with spin–orbit coupling rest on a further run, with no atom moved and the spins started along c. All the others leave it out.", "The hull is built from a list of measured and predicted phases of these elements, in the same method. Most of those were relaxed by a learned potential and then loosely by DFT, which in a few left the potential's cell as it was.", "The energies of the metals with a U, and of O₂, F₂ and Cl₂, each have a shift that is fitted to measured formation enthalpies.", "In our tests on halides, partly against estimated enthalpies, the method favoured trivalent Np too much, by up to 0.25 eV per atom, which bears on the energy above the hull.", "A label such as Na1 counts that element's sites, in the structure's order.", "The formation energy is relative to bcc Na, Np's fitted energy and solid Br₂.", "Our list of phases has no other structure of this formula, so none was compared.", "The moments on neptunium are the spins alone, without the orbital moment, which opposes the spin and is usually as large or larger. The real moments on neptunium, and their order, may be quite different, or they may vanish.", "Neptunium has no stable isotope, so this crystal is radioactive.", "The formation energy isn't corrected for spin–orbit coupling.", "In our tests on NpO₂ and PuO₂, the gap in r²SCAN+U was 0.9 to 1.4 eV too narrow (against the measured gaps in McCleskey et al., J. Appl. Phys. 113, 013515, 2013).", "With spin–orbit coupling a gap in r²SCAN+U is usually too narrow, so it needn't be nearer the real one than the gap without.", "r²SCAN+U can choose the wrong magnetic order, or give one to a crystal that really has none."], "caution": "Some of these results are doubtful; see the notes after them.", "structure": {"cell": {"a": 7.229, "b": 7.767, "c": 12.974, "beta": 122.01}, "sites": [["Na", "2a", 0, 0, 0], ["Na", "4e", 0.2024, 0.0894, 0.7383], ["Np", "2d", 0.5, 0, 0.5], ["Br", "4e", 0.101, 0.1813, 0.428], ["Br", "4e", 0.2441, 0.6854, 0.4163], ["Br", "4e", 0.4043, 0.0667, 0.2547]], "relaxed_in": "r²SCAN+U (U = 1 eV on Np)", "before_relaxation": {"source": "a calculated one from the Alexandria database", "space_group": "P2_1/c", "cell": {"a": 7.331, "b": 7.853, "c": 13.203, "beta": 123.19}, "sites": [["Na", "2a", 0, 0, 0], ["Na", "4e", 0.2176, 0.0848, 0.7487], ["Np", "2d", 0.5, 0, 0.5], ["Br", "4e", 0.1042, 0.1827, 0.4235], ["Br", "4e", 0.2542, 0.686, 0.4241], ["Br", "4e", 0.4048, 0.0689, 0.2582]]}}, "values": {"formation_energy_eV_per_atom": -1.842, "energy_above_hull_meV_per_atom": 33, "band_gap_eV": 2.8, "gap_is_direct": true, "least_direct_gap_eV": 2.8, "density_g_per_cm3": 4.22, "volume_Å3_per_atom": 30.88, "magnetic_order": "ferromagnetic", "kind_of_order_is_decided_in_this_method": false, "net_moment_μB_per_formula_unit": 4.0, "band_gap_with_spin_orbit_eV": 2.65, "dimensions_of_bonding": 3, "is_polar": false, "nearest_neighbours_Å": {"Na–Br": 2.87, "Np–Br": 2.88}, "neighbours": {"Na1": "6 Br (2 at 2.87, 2 at 2.90 and 2 at 3.08 Å) [NaBr₆ octahedron, angles 86 to 94°]", "Na2": "7 Br at 2.98 to 3.76 Å [1 more Br at 4.20 Å]", "Np": "6 Br (2 at 2.88, 2 at 2.91 and 2 at 2.92 Å) [NpBr₆ octahedron, angles 87 to 93°]", "Br1": "4 Na (2 at 2.87 to 2.98 and 2 at 3.42 to 3.76 Å) and 1 Np at 2.88 Å", "Br2": "3 Na (1 at 2.90, 1 at 3.04 and 1 at 3.26 Å) and 1 Np at 2.91 Å", "Br3": "1 Np at 2.92 Å and 3 Na (1 at 3.00, 1 at 3.05 and 1 at 3.08 Å)"}, "lowest_mixture_of_other_formulas": [{"formula": "NaBr", "space_group": "Fm-3m", "share_of_atoms": 0.6, "formation_energy_eV_per_atom": -1.807, "structure_is_from": "the Materials Project"}, {"formula": "NpBr3", "space_group": "P6_3/m", "share_of_atoms": 0.4, "formation_energy_eV_per_atom": -1.975, "structure_is_from": "the Materials Project"}], "energy_above_that_mixture_meV_per_atom": 33}, "notes_on_the_results": {"notes": ["Through its 6 Br, Na1 shares faces with 2 Na, edges with 2 Na, and corners with 4 Na (Na–Br–Na 108 to 129°) and 6 Np. Through its 7 Br, Na2 shares a face with 1 Na, edges with 4 Na and 3 Np, and corners with 6 Na and 1 Np. Through its 6 Br, Np shares edges with 6 Na, and corners with 8 Na.", "The magnetic order is undecided, since the lowest states are too close to rank with confidence. The spins lie 7.2 Å or more apart and hardly couple, so they would be paramagnetic at all but the lowest temperatures.", "Occupations of the f shells' natural orbitals, out of 1 for each spin, with U = 1 eV on Np: Np, majority 1.00 × 4, 0.04, 0.03, 0.01 and minority 0.04, 0.03 × 2, 0.01 × 3, 0.00. These 5f orbitals are found without spin–orbit coupling, which would mix them, so the real states are combinations of them.", "The electrons with a U may settle in several states, and this is the lowest that a search found in this cell.", "The band gap is direct, at Γ. Both edges of the gap belong to the majority spin."]}, "run_times": {"relaxation_and_ground_state": ["The learned potential PET-OMat, first guess at the structure, which DFT may not use (20 atoms): 10 s on 4 vCPUs (Intel Xeon).", "r²SCAN+U single point, 6 runs (20 atoms, spin-polarised): from 42 s (12 k-points, light settings) to 15 min (18 k-points) on 4 vCPUs (Intel Xeon), summing to 21 min.", "r²SCAN+U single point, 9 runs (spin-polarised): from 11 s (20 atoms, 12 k-points, light settings) to 15 min (40 atoms, 36 k-points) on 16 vCPUs, summing to 39 min.", "r²SCAN+U search for the lowest filling of the orbitals, 2 runs (20 atoms, 4 k-points, spin-polarised, light settings): 2.4 to 7.2 min each on 4 vCPUs (Intel Xeon).", "r²SCAN+U relaxation (20 atoms, 18 k-points, spin-polarised, 7 steps): 6.2 min on 16 vCPUs (Intel Xeon).", "r²SCAN+U single point with band energies, 3 runs (20 atoms, spin-polarised): from 38 s (12 k-points, bands at 16 k-points) to 69 s (72 k-points, bands at 69 k-points) on 16 vCPUs, summing to 2.9 min.", "r²SCAN+U+SOC single point with band energies, 2 runs (20 atoms, 12 k-points): 4.3 min (bands at 16 k-points) and 28 min (with a search for the band edges over many further k-points) on 16 vCPUs (Intel Xeon).", "Together these used 24 vCPU-hours."]}}